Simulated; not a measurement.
{"formula": "Fe7Al", "space_group": "I4/mmm", "property": "dilute substitutional solute", "of": {"solute": "V"}, "method": {"name": "r²SCAN supercell, relaxed in a fixed cell and corrected for its strain", "program": "dft", "known_error": "In pure non-magnetic metals, plain r²SCAN missed 22 measured heats of solution by 0.13 eV on average and up to 0.5, 32 changes of volume by 0.6 Å³ and up to 3.8, with transition metals' the worst, and 18 bindings with a vacancy by 0.07 eV and up to 0.2, and all three heats at saturation were 0.3 to 0.7 eV too high; no compound was checked; no magnet was checked in this functional."}, "notes": ["One atom of V took the place of one of Al or Fe in a ferromagnetic supercell of 72 atoms that repeats every 10.4 Å, and the atoms were relaxed in the fixed cell. Each of four unlike sites was calculated.", "An element's sites are numbered in the order in which the structure lists them.", "The remaining notes are on the crystal's structure and ground state.", "r²SCAN puts the magnetic metals Cr, Fe and Co too low in energy beside many of their compounds, so one that has been made can seem unstable, most of all where that element is among its competing phases.", "r²SCAN can give a metal moments that are too large, or that the real one lacks, and can choose the wrong order."], "structure": {"cell": {"a": 4.067, "c": 11.473}, "sites": [["Fe", "2a", 0, 0, 0], ["Fe", "4e", 0, 0, 0.2523], ["Fe", "8g", 0, 0.5, 0.1286], ["Al", "2b", 0, 0, 0.5]], "relaxed_in": "r²SCAN", "starting_structure": "a calculated one from the Alexandria database"}, "values": {"replaces": "Al", "heat_of_solution_from_its_element_eV": -0.62, "chemical_potential_of_the_replaced_atom_for_that_heat_from_its_element_eV": -0.83, "heat_of_solution_at_saturation_eV": 0.02, "change_of_volume_Å3_per_solute_atom": -1.1, "solute_moment_μB": -1.8}, "ground_state": {"method": "r²SCAN", "program": "dft", "energy_above_hull_meV_per_atom": 5, "magnetic_order": "ferromagnetic"}, "notes_on_the_results": {"notes": ["Its heat of solution on Al is −0.62 eV, counted from bcc V (space group Im-3m), so dissolving it gives off heat. That is for the growth of the host that favours the solute most, with a chemical potential, counted from the element at 0 K, of −0.83 eV for Al, in equilibrium with elemental Fe and solid Fe₅Al (structure by analogy). The heat would be −0.33 eV on Fe2, −0.28 eV on Fe1 and −0.13 eV on Fe3, in the growth that favours each. At saturation the heat on Al is 0.02 eV, with chemical potentials, counted from the elements at 0 K, of −0.64 eV for V and −0.83 eV for Al, in equilibrium with elemental Fe, solid Fe₅Al (structure by analogy) and solid VFe₇ from our own calculations. That heat depends on how stable solid Fe₅Al and solid VFe₇ really are, for which only a predicted structure was used. With little or no cost even then, it may dissolve far beyond the dilute limit, or form a compound that isn't listed.", "With the V on Al, relaxing moves the nearest atoms: 14 Fe by under 0.01 Å on average. The V stays on the site, and as nearest neighbours has 14 Fe at 2.49 to 2.91 Å. By the cell's stress and the host's bulk modulus, each atom of V would shrink the crystal by 1.1 Å³, or 9% of a mean atom's volume. The V has a moment of 1.82 μB, against the host's. It changes the crystal's net moment by −2.67 μB.", "On Fe2 the V would change the volume by +1.9 Å³, has a moment of 1.76 μB against the host's, and has 13 Fe at 2.48 to 2.88 Å and 1 Al at 2.90 Å. On Fe1 it would change the volume by +3.2 Å³, has a moment of 1.72 μB against the host's, and has 10 Fe at 2.53 to 2.88 Å and 4 Al at 2.90 Å. On Fe3 it would change the volume by +2.8 Å³, has a moment of 1.71 μB against the host's, and has 11 Fe at 2.43 to 2.88 Å and 2 Al at 2.62 Å.", "No site between the atoms was calculated. Each cell was relaxed again after the V had been pushed 0.3 Å off its place, so that no symmetry could hold it. That gained no more than 0.02 eV. A lower form may still have been missed. Zero-point motion and the entropy of vibrations are left out."]}, "run_times": {"this_property": ["Choice of a supercell: 2 s on 16 vCPUs (AMD EPYC).", "r²SCAN single point (8 atoms, 1,728 k-points, spin-polarised): 38 s on 4 vCPUs (Intel Xeon 6975P-C).", "r²SCAN single point, 14 runs (spin-polarised): from 15 s (8 atoms, 1,728 k-points) to 9.3 min (72 atoms, 192 k-points) on 16 vCPUs, summing to 34 min.", "r²SCAN relaxation in a fixed cell, 12 runs (72 atoms, 3×3×3 k-mesh, spin-polarised): from 32 s (3 steps) to 15 min (5 steps) on 16 vCPUs, summing to 44 min.", "Together these used 21 vCPU-hours.", "Its runs, timed or not, include those on the perfect crystal, but not any shared ones behind its elements' energies and its competing phases."]}}